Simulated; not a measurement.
{"formula": "CrNiPd2", "space_group": "P4/mmm", "property": "magnetic ground state among collinear orders", "method": {"name": "r²SCAN", "program": "dft", "known_error": "On metals of V to Ni other than oxides and halides in our tests, it told rightly whether a magnet has a net moment or is an antiferromagnet in 82 of 96, made strong magnets' net moments 14% too large on average, and gave moments to 13 of 22 that have no magnetic order. Its competing phases and elements may have used any of our builds. Put on one zero, their energies agreed within 0.13 meV per atom in nine of ten, but about one magnetic run in fifty ended in another state."}, "notes": ["The moments are spins alone, and a site's is that within a sphere whose radius is about 0.4 of its atom's shortest bond.", "Moments that are too large can reverse the polarisation's sign, as they do in iron.", "r²SCAN puts the magnetic metals Cr, Fe and Co too low in energy beside many of their compounds, so one that has been made can seem unstable, most of all where that element is among its competing phases.", "In our tests r²SCAN made most magnetic metals' net moments too large, a few by over half. A weak moment can be several times too large, and even a large one may not be real."], "caution": "Some of these results are doubtful; see the notes after them.", "structure": {"cell": {"a": 3.866, "c": 3.66}, "sites": [["Cr", "1a", 0, 0, 0], ["Ni", "1c", 0.5, 0.5, 0], ["Pd", "2e", 0, 0.5, 0.5]], "relaxed_in": "r²SCAN", "starting_structure": "a calculated one from the Alexandria database"}, "values": {"magnetic_order": "ferrimagnetic", "kind_of_order_is_decided_in_this_method": true, "net_moment_μB_per_formula_unit": 0.72, "magnetisation_T": 0.15, "site_moments_μB": {"Cr": [3.29, -3.29], "Ni": 0.64, "Pd": 0.08}, "spin_polarisation_at_fermi_level_percent": -33, "list_of_orders": [{"order": "the ground state's order (spins opposed in all of the Cr–Cr pairs at 3.63 Å and all at 3.88 Å)", "energy_meV_per_magnetic_atom": -19.9}, {"order": "parallel spins on Cr with Ni opposed", "energy_meV_per_magnetic_atom": 0}, {"order": "parallel spins", "energy_meV_per_magnetic_atom": 50}, {"order": "spins opposed in all of the Cr–Cr pairs at 3.63 Å and half at 3.88 Å", "energy_meV_per_magnetic_atom": 52}]}, "ground_state": {"method": "r²SCAN", "program": "dft", "energy_above_hull_meV_per_atom": 57}, "notes_on_the_results": {"notes": ["By their coarse meshes of k-points, the list's energies can be several meV off.", "The polarisation is averaged over about 0.1 eV, and is negative since it favours the minority spin.", "Spins are opposed in half of the Cr–Ni pairs at 2.73 Å and in all of the Cr–Cr pairs at 3.66 Å.", "This is the lowest state found from seven collinear starts. The list's distances and energies, per Cr or Ni atom, are from rougher runs with fewer k-points, on the structure relaxed from parallel spins. With the two compared states relaxed and with the full k-points, this state lies 24 meV per Cr or Ni atom below the state whose large Cr spins are parallel. The list leaves out further states, from +56 up."]}}